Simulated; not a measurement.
{"formula": "CaGdCuSeS2", "space_group": "Cmcm", "property": "band gap", "method": {"name": "HSE06, without phonons or spin–orbit coupling", "program": "dft", "known_error": "In our tests on 80 compounds of Cu or Ag, HSE06 missed the measured gap by 0.35 eV on average, and was usually too narrow."}, "notes": ["HSE06 with spin–orbit coupling isn't set up here for magnets.", "Coordinates of k are in the reciprocal axes of the conventional cell.", "The remaining notes are on the crystal's structure and ground state.", "r²SCAN can choose the wrong magnetic order, or give one to a crystal that really has none."], "caution": "The crystal's structure or ground state is in some doubt; see the notes after the results.", "values": {"band_gap_eV": 2.05, "gap_type": "indirect", "valence_top_at": "Γ", "conduction_bottom_at": "zone-boundary point k = (0, 1, 0)", "least_direct_gap_eV": 2.12, "least_direct_gap_at": "zone-boundary point k = (0, 1, 0)", "band_gap_with_spin_orbit_eV": null}, "structure": {"cell": {"a": 3.904, "b": 12.872, "c": 10.646}, "sites": [["Ca", "4c", 0, 0.2318, 0.25], ["Gd", "4a", 0, 0, 0], ["Cu", "4c", 0, 0.524, 0.25], ["Se", "4c", 0, 0.9061, 0.25], ["S", "8f", 0, 0.3644, 0.5813]], "relaxed_in": "r²SCAN", "starting_structure": "a calculated one from the Open Quantum Materials Database"}, "ground_state": {"method": "r²SCAN", "program": "dft", "energy_above_hull_meV_per_atom": 22, "band_gap_eV": 1.44, "magnetic_order": "antiferromagnetic", "kind_of_order_is_decided_in_this_method": false}, "notes_on_the_results": {"notes": ["The remaining notes are on the crystal's structure and ground state.", "The magnetic order is undecided, since the lowest states are too close to rank with confidence.", "The gap depends on the order: in r²SCAN and on the same k-points, another state, with a net moment of 7.0 μB per formula unit, has a gap that is 0.21 eV narrower."]}, "run_times": {"this_property": ["HSE06 single point with band energies (12 atoms, 24 k-points, bands at 2 k-points, spin-polarised): 31 s on 16 vCPUs (Intel Xeon)."]}}